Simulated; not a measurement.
{"formula": "Rb4Ge(P2S6)2", "space_group": "C2/c", "property": "relaxed structure and ground state", "method": {"name": "PBEsol", "program": "dft", "in_general": "The crystal is relaxed with density functional theory in a plane-wave PAW code, using PBEsol, a GGA functional, with spin. DFT starts from a learned potential's guess (PET-MAD or PET-OMat) where that lies near the starting structure, and from the starting structure too where the guess goes far. A few collinear magnetic orders are tried wherever a moment survives, and the relaxation keeps the starting symmetry unless such an order lowers it. All this is at 0 K, for perfectly ordered crystals, without zero-point energy, spin–orbit coupling, a Hubbard U or long-range dispersion forces."}, "structure": {"cell": {"a": 12.227, "b": 8.101, "c": 23.58, "beta": 100.38}, "sites": [["Rb", "8f", 0.0922, 0.0752, 0.1848], ["Rb", "8f", 0.1893, 0.4803, 0.547], ["Ge", "4e", 0, 0.5298, 0.25], ["P", "8f", 0.0923, 0.299, 0.8723], ["P", "8f", 0.1463, 0.4348, 0.3838], ["S", "8f", 0.0404, 0.3053, 0.4202], ["S", "8f", 0.0682, 0.3387, 0.6809], ["S", "8f", 0.0698, 0.2162, 0.9478], ["S", "8f", 0.1411, 0.3703, 0.2935], ["S", "8f", 0.1873, 0.1733, 0.827], ["S", "8f", 0.1952, 0.0715, 0.5786]], "relaxed_in": "PBEsol", "starting_structure": "a measured one from the Crystallography Open Database", "before_relaxation": {"space_group": "C2/c", "cell": {"a": 12.322, "b": 8.046, "c": 23.574, "beta": 100.62}, "sites": [["Rb", "8f", 0.0935, 0.0725, 0.1861], ["Rb", "8f", 0.1882, 0.4802, 0.5482], ["Ge", "4e", 0, 0.5259, 0.25], ["P", "8f", 0.0905, 0.2996, 0.8719], ["P", "8f", 0.146, 0.4361, 0.3837], ["S", "8f", 0.0431, 0.303, 0.4194], ["S", "8f", 0.0674, 0.343, 0.6817], ["S", "8f", 0.0683, 0.2154, 0.9465], ["S", "8f", 0.1393, 0.3682, 0.2941], ["S", "8f", 0.1826, 0.1726, 0.8266], ["S", "8f", 0.1983, 0.0642, 0.5784]]}}, "values": {"volume_Å3_per_atom": 27.35, "density_g_per_cm3": 2.67, "formation_energy_eV_per_atom": -0.69, "band_gap_eV": 2.07, "least_direct_gap_eV": 2.11, "magnetic_order": "none"}, "measured": ["Measured at an unlisted temperature: a = 12.322 Å, b = 8.046 Å, c = 23.574 Å and β = 100.62° (Morris et al., Journal of the American Chemical Society, 2012; COD 4119039). The relaxed volume is the same. In the measured cell, the relaxed fractional coordinates put every atom within 0.08 Å of its measured place."], "notes_on_the_results": {"notes": ["Relaxed Rb₄Ge(P₂S₆)₂: space group C2/c, 42 atoms in the primitive cell, 27.35 Å³ per atom, 2.67 g/cm³", "Neighbours: Rb1 has 9 S at 3.23 to 3.93 Å [1 more S at 4.13 Å]. Rb2 has 10 S at 3.39 to 3.99 Å. Ge has 4 S (2 at 2.23 and 2 at 2.25 Å) [GeS₄ tetrahedron, angles 105 to 123°]. P1 and P2 have 3 S at 1.97 to 2.18 Å and 1 P at 2.26 Å. S1 has 1 P at 1.98 Å and 4 Rb (1 at 3.28, 2 at 3.51 and 1 at 3.99 Å). S2 has 1 P at 2.16 Å, 1 Ge at 2.23 Å (P–S–Ge 94°) and 2 Rb at 3.37 and 3.89 Å. S3 and S6 have 1 P at 1.97 to 1.98 Å and 3 Rb at 3.23 to 3.84 Å. S4 has 1 P at 2.18 Å, 1 Ge at 2.25 Å (P–S–Ge 101°) and 3 Rb (1 at 3.48, 1 at 3.61 and 1 at 3.83 Å). S5 has 1 P at 1.99 Å and 4 Rb (2 at 3.43 to 3.45 and 2 at 3.90 to 3.93 Å). The shortest Rb–P distance is 3.81 Å.", "Formation energy: −0.690 eV per atom, from bcc Rb (space group Im-3m), Ge (space group Fd-3m), black P (space group Cmce; measured enthalpies usually start from red P or else from white P, which lies higher) and orthorhombic S₈ (space group Fddd).", "Magnetism: no moments survive from a start with parallel spins.", "Band gap (PBEsol): 2.07 eV, indirect, from a point near k = (0.47, 0, −0.54) to a point near k = (0, 0.2, 0). The least direct gap is 2.11 eV, at Γ. Here k is in the reciprocal axes of the conventional cell."]}, "run_times": {"this_calculation": ["The learned potential PET-MAD, first guess at the structure, which DFT may not use (42 atoms): 11 s on 4 vCPUs (Intel Xeon).", "PBEsol single point, 2 runs (42 atoms): 7 s (9 k-points, spin-polarised) and 12 s (36 k-points) on 16 vCPUs (AMD EPYC).", "PBEsol relaxation (42 atoms, 9 k-points, 9 steps): 14 s on 16 vCPUs (AMD EPYC).", "PBEsol single point with band energies, 3 runs (42 atoms, 9 k-points): from 9 s (bands at 15 k-points) to 23 s (bands at 41 k-points) on 16 vCPUs (AMD EPYC), summing to 45 s.", "Together these used 22 vCPU-minutes."]}}